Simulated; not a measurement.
{"material": "amorphous P₀.₇Si₀.₃O₂.₃₅ on GaN", "family": "amorphous insulators on GaN and silicon carbide", "design": {"channel": "GaN", "host": "P", "guest": "Si", "share": 0.3, "nitrogen": 0}, "what": "one cell of amorphous P₀.₇Si₀.₃O₂.₃₅", "formula": "O80P24Si10", "method": "Quenched from the melt with the learned potential PET-MAD, which also gave the vibrations, and relaxed with its cell in r²SCAN (our DFT code). The gap with vibrations is from one snapshot, so its difference from the gap at rest is noisy. A gap is at Γ. It passes over one filled level for every 20 anions, and up to as many empty ones that are spread over fewer than ten atoms. The optical permittivity is from r²SCAN in VASP.", "check_against_measurements": {"summary": "Barriers for holes were compared with 18 photoemission values from three groups, mostly of simple oxides on GaN. A change of insulator within one group's values was 0.63 eV off, against 1.03 eV for predicting no change, but among the metal oxides alone it was hardly better than predicting no change. Barriers for electrons failed the same check (1.6 eV off, no better than no change), and oxynitrides, the interface's own dipole and the other properties are unchecked.", "properties": {"barrier for holes": {"bar": "missed, with an error in a change of 0.63 eV, where 0.5 was allowed and predicting no change gives 1.03", "least_change_taken_as_resolved": "0.65 eV"}}, "failed": {"barrier for electrons": "an error in a change of 1.63 eV, against a bar of 0.50 and 1.60 for predicting no change"}}, "known_limit": "Against 12 measured cases on GaN and SiC, ten of this method's conduction edges were within about 0.8 eV, as often high as low. MgO's was about 3 eV too low, and that of an oxide of Al and Ti 1.5 eV too high. So a change in the barrier for electrons between insulators was no better than predicting none.", "caveats": ["By our own rule, a cell is partly crystallised if its cations' strongest Bragg peak is over half a perfect crystal's. Glassy ones have 0.15 to 0.4 of it, and some lie between.", "The hybrid's gaps of these glasses can miss those of real films by about 2 eV either way. Silica's is 9.9 eV against a measured 8.9 (Afanas'ev and Stesmans, 2000), and MgO's barriers on GaN are 2.3 eV for holes and 0.1 for electrons, against a measured 1.2 and 2.8 (Supardan and colleagues, 2019)."], "quench_ps": 13.8, "partly_crystallised": false, "density_g_cm3": 1.917, "optical_permittivity_zz": 1.964, "gap_ev": {"r2scan": 5.752, "hse06": 6.861, "dielectric_dependent_pbe0": 10.416, "dielectric_dependent_pbe0_with_vibrations": 10.245}, "cations": {"P": {"anions_around": 4.0, "median_bond_angstrom": 1.58}, "Si": {"anions_around": 4.2, "median_bond_angstrom": 1.635}}, "largest_force_left_ev_angstrom": 0.043, "structure_from_learned_potential": {"lattice_angstrom": [[12.777, 0.0, 0.0], [0.0, 12.777, 0.0], [0.0, 0.0, 12.777]], "sites_fractional": [["O", 0.1122, 0.3486, 0.8139], ["O", 0.3617, 0.618, 0.3953], ["O", 0.1476, 0.8507, 0.941], ["P", 0.4033, 0.0458, 0.4751], ["O", 0.7, 0.6542, 0.3678], ["O", 0.7595, 0.5206, 0.2307], ["P", 0.7731, 0.5545, 0.3379], ["O", 0.0621, 0.7892, 0.5592], ["O", 0.958, 0.909, 0.8994], ["O", 0.8193, 0.8093, 0.794], ["O", 0.4131, 0.453, 0.2972], ["O", 0.5809, 0.5478, 0.8395], ["O", 0.7933, 0.3083, 0.541], ["O", 0.0812, 0.5273, 0.9037], ["O", 0.5179, 0.3385, 0.4692], ["Si", 0.782, 0.4407, 0.5519], ["P", 0.6109, 0.7089, 0.3017], ["O", 0.0469, 0.7776, 0.765], ["O", 0.2726, 0.8814, 0.6579], ["Si", 0.6767, 0.9648, 0.7576], ["O", 0.9596, 0.5375, 0.067], ["P", 0.2329, 0.2431, 0.2362], ["P", 0.1714, 0.906, 0.0458], ["P", 0.9357, 0.4159, 0.0738], ["O", 0.0214, 0.4351, 0.3656], ["O", 0.447, 0.0234, 0.8341], ["O", 0.3419, 0.1464, 0.0682], ["O", 0.2445, 0.6832, 0.2338], ["P", 0.4793, 0.901, 0.8387], ["O", 0.1668, 0.8232, 0.1338], ["O", 0.471, 0.152, 0.4755], ["O", 0.8854, 0.5959, 0.3675], ["P", 0.6067, 0.2941, 0.8604], ["O", 0.6625, 0.2014, 0.43], ["O", 0.3165, 0.2439, 0.3127], ["O", 0.297, 0.0568, 0.4409], ["Si", 0.0364, 0.8087, 0.8868], ["O", 0.7974, 0.4573, 0.6825], ["P", 0.5048, 0.1177, 0.7761], ["O", 0.4502, 0.4547, 0.6188], ["O", 0.5801, 0.4044, 0.1561], ["P", 0.1408, 0.7043, 0.1729], ["O", 0.7743, 0.5281, 0.8596], ["O", 0.6666, 0.5193, 0.0146], ["O", 0.9828, 0.3803, 0.183], ["Si", 0.9691, 0.529, 0.4372], ["P", 0.3818, 0.8879, 0.6296], ["P", 0.7344, 0.2054, 0.5419], ["P", 0.5593, 0.23, 0.4913], ["O", 0.6193, 0.2255, 0.5989], ["O", 0.9983, 0.7108, 0.9561], ["O", 0.2774, 0.964, 0.0505], ["Si", 0.4575, 0.843, 0.4166], ["O", 0.4768, 0.97, 0.4108], ["P", 0.1329, 0.6914, 0.5281], ["Si", 0.8806, 0.925, 0.8014], ["O", 0.8716, 0.7722, 0.6146], ["O", 0.1475, 0.4904, 0.2208], ["O", 0.6028, 0.0626, 0.7226], ["O", 0.4651, 0.8649, 0.718], ["O", 0.9504, 0.9346, 0.6942], ["O", 0.7872, 0.1092, 0.569], ["O", 0.6386, 0.7639, 0.2072], ["O", 0.192, 0.1321, 0.199], ["P", 0.8588, 0.5126, 0.7691], ["P", 0.5335, 0.4492, 0.5422], ["O", 0.6241, 0.3269, 0.9778], ["O", 0.4858, 0.4642, 0.9882], ["O", 0.7464, 0.4751, 0.4266], ["O", 0.551, 0.1817, 0.8726], ["O", 0.9073, 0.4743, 0.5309], ["O", 0.0562, 0.6112, 0.4757], ["O", 0.602, 0.9046, 0.844], ["P", 0.59, 0.4268, 0.0476], ["O", 0.3332, 0.3152, 0.9458], ["Si", 0.2872, 0.711, 0.3505], ["O", 0.4223, 0.841, 0.9145], ["O", 0.0426, 0.702, 0.2297], ["O", 0.2521, 0.307, 0.1298], ["O", 0.5631, 0.7794, 0.3928], ["O", 0.1818, 0.1798, 0.9959], ["O", 0.1992, 0.6491, 0.6096], ["O", 0.7845, 0.0068, 0.8103], ["O", 0.5222, 0.6219, 0.2821], ["Si", 0.0457, 0.6029, 0.9994], ["O", 0.6993, 0.2895, 0.7954], ["O", 0.7034, 0.6843, 0.6772], ["P", 0.0424, 0.4127, 0.8751], ["O", 0.7063, 0.8842, 0.6614], ["Si", 0.2196, 0.0853, 0.0796], ["O", 0.5151, 0.3677, 0.8207], ["O", 0.363, 0.8121, 0.3401], ["O", 0.4197, 0.0031, 0.5913], ["O", 0.6463, 0.4457, 0.5788], ["O", 0.4235, 0.8174, 0.5381], ["P", 0.4772, 0.4798, 0.864], ["P", 0.6772, 0.5856, 0.9092], ["Si", 0.9873, 0.8159, 0.658], ["P", 0.2855, 0.2462, 0.0228], ["O", 0.0165, 0.3675, 0.99], ["P", 0.0775, 0.4098, 0.2598], ["O", 0.9194, 0.6057, 0.7437], ["O", 0.928, 0.4248, 0.8254], ["O", 0.3818, 0.5225, 0.8259], ["O", 0.8293, 0.3818, 0.0582], ["O", 0.1479, 0.6393, 0.0693], ["O", 0.6845, 0.697, 0.9238], ["O", 0.4412, 0.1796, 0.7055], ["P", 0.4507, 0.545, 0.3497], ["O", 0.1267, 0.2982, 0.2795], ["O", 0.1924, 0.7372, 0.4291], ["P", 0.77, 0.776, 0.6848], ["O", 0.5268, 0.5298, 0.4483], ["O", 0.104, 0.0027, 0.0693]]}, "structure_after_r2scan": {"lattice_angstrom": [[12.45, 0.693, 0.077], [0.693, 12.286, -0.658], [0.077, -0.658, 13.122]], "sites_fractional": [["O", 0.1154, 0.2901, 0.802], ["O", 0.3574, 0.6151, 0.3713], ["O", 0.1428, 0.8184, 0.9402], ["P", 0.3695, 0.0989, 0.4763], ["O", 0.7089, 0.6906, 0.364], ["O", 0.7955, 0.5147, 0.2592], ["P", 0.7875, 0.5765, 0.3596], ["O", 0.0689, 0.7852, 0.5706], ["O", 0.9402, 0.8912, 0.9109], ["O", 0.8078, 0.7921, 0.7959], ["O", 0.4612, 0.4256, 0.3364], ["O", 0.5691, 0.5947, 0.9007], ["O", 0.7968, 0.3158, 0.4955], ["O", 0.0857, 0.4841, 0.8982], ["O", 0.4808, 0.3737, 0.5418], ["Si", 0.7873, 0.4484, 0.5491], ["P", 0.6042, 0.7085, 0.298], ["O", 0.0468, 0.7505, 0.7669], ["O", 0.236, 0.9365, 0.635], ["Si", 0.656, 0.9618, 0.7547], ["O", 0.9594, 0.5166, 0.0596], ["P", 0.2685, 0.2171, 0.2312], ["P", 0.1599, 0.8821, 0.0452], ["P", 0.9537, 0.3913, 0.0746], ["O", 0.0265, 0.4311, 0.3579], ["O", 0.4202, 0.0754, 0.8026], ["O", 0.3641, 0.0918, 0.0487], ["O", 0.2344, 0.6837, 0.2169], ["P", 0.4382, 0.9451, 0.8094], ["O", 0.1187, 0.8149, 0.1274], ["O", 0.4644, 0.1776, 0.4796], ["O", 0.8961, 0.6183, 0.3996], ["P", 0.6231, 0.301, 0.8615], ["O", 0.6203, 0.2675, 0.4075], ["O", 0.3613, 0.2061, 0.2962], ["O", 0.2604, 0.1482, 0.4676], ["Si", 0.0288, 0.7826, 0.8887], ["O", 0.8151, 0.4273, 0.6742], ["P", 0.5003, 0.1517, 0.7583], ["O", 0.4763, 0.5421, 0.6763], ["O", 0.6202, 0.4015, 0.166], ["P", 0.122, 0.6922, 0.1661], ["O", 0.7486, 0.5024, 0.846], ["O", 0.6933, 0.5136, 0.0283], ["O", 0.0255, 0.3664, 0.1705], ["Si", 0.9813, 0.5278, 0.4486], ["P", 0.349, 0.9306, 0.6079], ["P", 0.7294, 0.2213, 0.4711], ["P", 0.5421, 0.2634, 0.502], ["O", 0.6401, 0.2216, 0.5682], ["O", 0.9925, 0.6865, 0.9501], ["O", 0.276, 0.9112, 0.0639], ["Si", 0.4224, 0.8698, 0.3975], ["O", 0.4183, 0.0023, 0.3947], ["P", 0.1506, 0.687, 0.5196], ["Si", 0.8605, 0.9114, 0.8176], ["O", 0.8811, 0.7443, 0.6214], ["O", 0.169, 0.4884, 0.2396], ["O", 0.5936, 0.0662, 0.7052], ["O", 0.4337, 0.8975, 0.6916], ["O", 0.9338, 0.9218, 0.7157], ["O", 0.7828, 0.1148, 0.4332], ["O", 0.6148, 0.7267, 0.1918], ["O", 0.2199, 0.1078, 0.1926], ["P", 0.8553, 0.4835, 0.7732], ["P", 0.5308, 0.4922, 0.5832], ["O", 0.6483, 0.3203, 0.9787], ["O", 0.5037, 0.4742, 0.023], ["O", 0.7423, 0.5212, 0.4497], ["O", 0.5524, 0.2002, 0.8604], ["O", 0.9162, 0.4731, 0.5307], ["O", 0.0802, 0.5898, 0.4952], ["O", 0.5627, 0.9203, 0.8267], ["P", 0.6194, 0.4254, 0.0616], ["O", 0.355, 0.2716, 0.9479], ["Si", 0.2731, 0.71, 0.3332], ["O", 0.3631, 0.9072, 0.8776], ["O", 0.0248, 0.6896, 0.2261], ["O", 0.2868, 0.2768, 0.1309], ["O", 0.5404, 0.8068, 0.3689], ["O", 0.1974, 0.1571, 0.999], ["O", 0.247, 0.6588, 0.5762], ["O", 0.7541, 0.9994, 0.8256], ["O", 0.5448, 0.603, 0.3121], ["Si", 0.0429, 0.5751, 0.992], ["O", 0.714, 0.2774, 0.7905], ["O", 0.7132, 0.6585, 0.6654], ["P", 0.0455, 0.3674, 0.8689], ["O", 0.7002, 0.8669, 0.6626], ["Si", 0.2355, 0.0526, 0.071], ["O", 0.5382, 0.4019, 0.841], ["O", 0.3316, 0.8201, 0.3276], ["O", 0.3918, 0.0433, 0.5804], ["O", 0.6505, 0.4532, 0.5825], ["O", 0.3945, 0.8484, 0.515], ["P", 0.483, 0.5088, 0.9101], ["P", 0.6922, 0.5866, 0.9349], ["Si", 0.9883, 0.8003, 0.6683], ["P", 0.3092, 0.2063, 0.019], ["O", 0.0271, 0.3297, 0.9805], ["P", 0.1016, 0.4043, 0.2613], ["O", 0.9127, 0.5795, 0.7692], ["O", 0.9241, 0.3907, 0.8305], ["O", 0.3733, 0.5486, 0.8908], ["O", 0.8488, 0.3532, 0.0785], ["O", 0.1415, 0.6125, 0.0653], ["O", 0.7353, 0.6898, 0.9571], ["O", 0.4549, 0.2314, 0.6925], ["P", 0.4664, 0.5392, 0.3729], ["O", 0.1645, 0.291, 0.2837], ["O", 0.1706, 0.7292, 0.4118], ["P", 0.7719, 0.7539, 0.6844], ["O", 0.5045, 0.5612, 0.4879], ["O", 0.106, 0.0003, 0.0556]]}, "run_times": ["r²SCAN and HSE06 on the channel's crystal in our DFT code (4 atoms): 11 s on 16 vCPUs (Intel Xeon).", "melt, quench and vibrations of the glass with PET-MAD, 6 runs (114 atoms): 2,326 to 2,442 s each on 4 vCPUs (AMD EPYC).", "r²SCAN relaxation of the glass in our DFT code, 5 runs (114 atoms): 423 to 877 s each on 16 vCPUs (AMD EPYC, Intel Xeon).", "levels of the glass in our DFT code, once with HSE06 and twice with dielectric-dependent PBE0, 5 runs (114 atoms): 280 to 1,039 s each on 16 vCPUs (AMD EPYC, Intel Xeon).", "r²SCAN relaxation of the glass in our DFT code, with no result: 3,830 s on 16 vCPUs (AMD EPYC).", "melt and quench of the insulator on the channel with PET-MAD, 10 runs (291 atoms): 1,271 to 1,742 s each on 16 vCPUs (AMD EPYC).", "r²SCAN relaxation of the stack in our DFT code, 10 runs (381 atoms): 767 to 1,424 s each on 16 vCPUs (Intel Xeon)."]}